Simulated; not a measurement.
{"formula": "YTiSbO6", "space_group": "P-31c", "property": "dielectric response", "method": {"name": "r²SCAN perturbation theory, at 0 K", "program": "dft", "known_error": "In our tests against measurements, in r²SCAN, electronic permittivities under 5, in transition metals' compounds, were typically 10% off (4 crystals), and static ones from 20 to 40 were 16% off (20, mostly measured at room temperature)."}, "notes": ["The indices and the reflectance, at normal incidence, hold well below the gap and above the vibrations, and the polarisability is by Clausius and Mossotti's relation. A single permittivity is a mean over directions, and the single index and the reflectance follow from the mean electronic permittivity. The principal indices are listed lowest first, and the birefringence is their spread.", "Tensors have x along a and y in the plane of a and b, and a Born tensor is that of the atom at its site's listed position, with a row for each direction of the field.", "The listed frequencies are harmonic, at Γ and transverse, with each degenerate set given once. Stability away from Γ wasn't calculated.", "The values leave out spin–orbit coupling.", "The remaining notes are on the crystal's structure and ground state.", "In a wide-gap oxide of Ti, V, Nb, Ta, Mo or W, the gap in r²SCAN is typically 0 to 15% below the measured edge of absorption, by our tests."], "caution": "Some of these results are doubtful; see the notes after them.", "values": {"static_permittivity": 20.3, "electronic_permittivity": 4.29, "ionic_permittivity": 16.0, "refractive_index": 2.07, "principal_refractive_indices": [1.928, 2.14, 2.14], "birefringence": 0.212, "reflectance_below_the_gap": 0.122, "electronic_polarisability_Å3_per_formula_unit": 14.1, "static_permittivity_tensor": [[21.9, 0, 0], [0, 21.9, 0], [0, 0, 17.1]], "electronic_permittivity_tensor": [[4.58, 0, 0], [0, 4.58, 0], [0, 0, 3.72]], "born_charges_e": [{"site": "Y", "mean": 4.36, "tensor": [[4.07, 0.2, 0], [-0.2, 4.07, 0], [0, 0, 4.94]]}, {"site": "Ti", "mean": 5.21, "tensor": [[5.92, 0, 0], [0, 5.92, 0], [0, 0, 3.8]]}, {"site": "Sb", "mean": 4.62, "tensor": [[5.39, 0, 0], [0, 5.39, 0], [0, 0, 3.07]]}, {"site": "O", "mean": -2.37, "tensor": [[-2.51, -0.49, 0.07], [-0.54, -2.61, -0.86], [0.19, -0.91, -1.97]]}], "infrared_active_frequencies_cm-1": [121, 137, 174, 175, 210, 294, 296, 359, 421, 471, 483, 523, 574, 633], "permittivity_that_each_adds": [1.95, 0.57, 1.21, 2.85, 0.15, 4.8, 0.29, 0.33, 1.96, 0.61, 0.75, 0.2, 0.27, 0.07], "other_optical_frequencies_cm-1": [109, 122, 156, 231, 254, 311, 328, 331, 359, 371, 447, 485, 528, 543, 643, 649, 655, 688, 689, 724], "highest_polar_longitudinal_frequency_cm-1": 731}, "structure": {"cell": {"a": 5.17, "c": 9.718}, "sites": [["Y", "2b", 0, 0, 0], ["Ti", "2c", "1/3", "2/3", 0.25], ["Sb", "2d", "2/3", "1/3", 0.25], ["O", "12i", 0.002, 0.3626, 0.1392]], "relaxed_in": "r²SCAN", "starting_structure": "a calculated one from the Alexandria database"}, "ground_state": {"method": "r²SCAN", "program": "dft", "energy_above_hull_meV_per_atom": 20, "magnetic_order": "none"}, "notes_on_the_results": {"notes": ["The k-mesh may be coarse for the vibrations. It wasn't refined further, since a small error in their forces would change the static permittivity by under 4%.", "Of the 16.0 that the ions add to the mean permittivity, 4.80 comes from the vibration at 294 cm⁻¹ (kinetic energy 73% O, 14% Sb and 12% Ti), 2.85 from that at 175 cm⁻¹ (74% Y, 12% Sb and 11% O) and 1.96 from that at 421 cm⁻¹ (92% O). The lowest vibration that adds 0.1 or more is at 121 cm⁻¹ (43% Sb, 38% Ti and 16% Y), and adds 1.95. The polar vibrations' mean frequency, weighted by what each adds and taken over inverse squares, is 205 cm⁻¹.", "The lowest optical vibration's kinetic energy is 51% Sb, 32% O and 18% Ti, and the highest one's 76% O, 13% Ti and 10% Sb.", "The structure's symmetry forbids piezoelectricity."]}, "run_times": {"this_property": ["r²SCAN DFPT Γ-point phonons, permittivity and Born charges with their ground state (18 atoms, 48 k-points, further k-points of its own for the field's response): 72 s on 16 vCPUs (Intel Xeon)."]}}